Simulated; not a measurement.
{"formula": "Fe2Ni6Ge", "space_group": "C2/m", "property": "relaxed structure and formation energy", "method": {"name": "r²SCAN", "program": "dft", "known_error": "On magnetic metals in our tests, it missed measured formation enthalpies by 0.08 eV per atom and volumes by 2% on average. Its competing phases and elements may have used any of our builds. Put on one zero, their energies agreed within 0.13 meV per atom in nine of ten, but about one magnetic run in fifty ended in another state."}, "notes": ["A learned potential took the relaxation's first steps, and DFT finished it. No distortion of lower symmetry was looked for, except any that an order of spins or orbitals brings, so the crystal may be unstable against one.", "The hull is built from a list of measured and predicted phases of these elements, in the same method. Most of those were relaxed by a learned potential and then loosely by DFT, which in a few left the potential's cell as it was.", "In our tests the cohesive energies of 22 transition metals missed by 0.4 eV per atom on average, and a compound carries its elements' errors in proportion.", "The states at the Fermi level are averaged over about 0.1 eV.", "A label such as Ni1 counts that element's sites, in the structure's order.", "The formation energy is relative to ferromagnetic bcc Fe, ferromagnetic fcc Ni and diamond Ge.", "Our list of phases has no other structure of this formula, so none was compared.", "r²SCAN puts the magnetic metals Cr, Fe and Co too low in energy beside many of their compounds, so one that has been made can seem unstable, most of all where that element is among its competing phases. In our tests, the formation energies of CoSb, Co₂P, Zr₂Co, HfCo₂, FeGe, FeSi and Cr₃Si lay about 0.1 to 0.2 eV per atom above measured ones, but those of Pt's alloys with Cr or Fe (CrPt₃, FePt, FePt₃ and Fe₃Pt) lay about as far below.", "r²SCAN can give a metal moments that are too large, or that the real one lacks, and can choose the wrong order."], "values": {"formation_energy_eV_per_atom": -0.112, "energy_above_hull_meV_per_atom": 61, "cohesive_energy_eV_per_atom": 4.68, "band_gap_eV": 0.0, "states_at_fermi_level_per_eV_per_atom": 0.73, "unenhanced_sommerfeld_coefficient_mJ_per_K2_per_mol_of_atoms": 1.71, "density_g_per_cm3": 8.88, "volume_Å3_per_atom": 11.15, "magnetic_order": "ferromagnetic", "kind_of_order_is_decided_in_this_method": true, "net_moment_μB_per_formula_unit": 9.56, "dimensions_of_bonding": 3, "is_polar": false, "nearest_neighbours_Å": {"Fe–Ni": 2.38, "Ni–Ge": 2.45}, "neighbours": {"Fe": "10 Ni at 2.38 to 2.56 Å and 2 Ge at 2.65 Å [cuboctahedron]", "Ni1": "3 Fe (1 at 2.41 and 2 at 2.48 Å), 1 Ge at 2.47 Å and 8 Ni at 2.48 to 2.55 Å [cuboctahedron]", "Ni2": "3 Fe (1 at 2.38 and 2 at 2.46 Å) and 9 Ni at 2.45 to 2.53 Å [cuboctahedron]", "Ni3": "3 Ge (2 at 2.45 and 1 at 2.53 Å), 4 Fe (2 at 2.52, 1 at 2.55 and 1 at 2.56 Å) and 5 Ni (1 at 2.53, 2 at 2.55 and 2 at 2.56 Å) [cuboctahedron]", "Ge": "8 Ni (4 at 2.45, 2 at 2.47 and 2 at 2.53 Å) and 4 Fe at 2.65 Å [cuboctahedron]"}, "shortest_distances_of_other_pairs_Å": {"Fe–Fe": 3.61, "Ge–Ge": 3.61}, "lowest_mixture_of_other_formulas": [{"formula": "Ni3Ge", "space_group": "Pm-3m", "share_of_atoms": 0.444, "formation_energy_eV_per_atom": -0.244, "structure_is_from": "the Materials Project"}, {"formula": "FeNi", "space_group": "P4/mmm", "share_of_atoms": 0.333, "formation_energy_eV_per_atom": -0.105, "structure_is_from": "the Materials Project"}, {"formula": "FeNi3", "space_group": "Pm-3m", "share_of_atoms": 0.222, "formation_energy_eV_per_atom": -0.13, "structure_is_from": "the Materials Project"}], "energy_above_that_mixture_meV_per_atom": 61}, "structure": {"cell": {"a": 7.772, "b": 3.605, "c": 7.457, "beta": 106.12}, "sites": [["Fe", "4i", 0.3187, 0, 0.7611], ["Ni", "4i", 0.0041, 0, 0.3318], ["Ni", "4i", 0.336, 0, 0.4469], ["Ni", "4i", 0.3393, 0, 0.1085], ["Ge", "2a", 0, 0, 0]], "relaxed_in": "r²SCAN", "before_relaxation": {"source": "a calculated one from the Alexandria database", "space_group": "C2/m", "cell": {"a": 7.884, "b": 3.599, "c": 7.548, "beta": 106.85}, "sites": [["Fe", "4i", 0.32, 0, 0.7622], ["Ni", "4i", 0.0044, 0, 0.3321], ["Ni", "4i", 0.3356, 0, 0.4452], ["Ni", "4i", 0.3386, 0, 0.1092], ["Ge", "2a", 0, 0, 0]]}}, "run_times": {"relaxation_and_ground_state": ["The learned potential PET-OMat, first guess at the structure, which DFT may not use (9 atoms): 11 s on 4 vCPUs (AMD EPYC).", "r²SCAN single point, 4 runs (9 atoms): from 14 s (320 k-points, light settings) to 32 s (320 k-points, spin-polarised, light settings) on 4 vCPUs (AMD EPYC), summing to 84 s.", "r²SCAN single point, 15 runs (spin-polarised): from 8 s (9 atoms, 384 k-points, light settings) to 45 s (18 atoms, 576 k-points) on 16 vCPUs (AMD EPYC), summing to 5.1 min.", "r²SCAN relaxation, 3 runs (spin-polarised, 6 steps): from 27 s (9 atoms, 384 k-points) to 66 s (18 atoms, 216 k-points) on 16 vCPUs (AMD EPYC), summing to 2.1 min.", "r²SCAN single point (9 atoms, 320 k-points, spin-polarised, light settings): 84 s on 4 vCPUs (AMD EPYC).", "r²SCAN single point with band energies, 2 runs (9 atoms, 960 k-points, spin-polarised): 31 s (bands at 296 k-points) and 35 s (bands at 297 k-points) on 16 vCPUs (AMD EPYC).", "Together these used 2.4 vCPU-hours."]}}